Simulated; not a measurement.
{"formula": "Y2Sc5Ir3", "space_group": "Cmc2_1", "property": "Mössbauer parameters", "of": {"nucleus": "193Ir"}, "method": {"name": "r²SCAN", "program": "dft", "known_error": "These runs use's own PAW data, which differ from the ground state's."}, "notes": ["Spin–orbit coupling is left out, which can move the gradients at and beside Ir. In our tests it moved some heavy elements' by next to nothing, and Bi's in Bi₂Se₃ by over half.", "Where the asymmetry is near 1, the signs and Vzz's axis say little."], "values": {"sites": {"Ir1": {"isomer_shift_mm_per_s": 2.06, "quadrupole_splitting_mm_per_s": -2.67, "Vzz_1e21_V_per_m2": -16.9, "asymmetry": 0.38, "Vzz_axis": "along a"}, "Ir2": {"isomer_shift_mm_per_s": 2.46, "quadrupole_splitting_mm_per_s": 0.78, "Vzz_1e21_V_per_m2": 4.46, "asymmetry": 0.9, "Vzz_axis": "along a"}, "Ir3": {"isomer_shift_mm_per_s": 2.47, "quadrupole_splitting_mm_per_s": -4.64, "Vzz_1e21_V_per_m2": -26.8, "asymmetry": 0.88, "Vzz_axis": "along a"}}, "mean_isomer_shift_mm_per_s": 2.33}, "structure": {"cell": {"a": 4.622, "b": 27.348, "c": 6.767}, "sites": [["Y", "4a", 0, 0.0225, 0], ["Y", "4a", 0, 0.3297, 0.1059], ["Sc", "4a", 0, 0.0996, 0.3695], ["Sc", "4a", 0, 0.201, 0.9488], ["Sc", "4a", 0, 0.2244, 0.3927], ["Sc", "4a", 0, 0.3788, 0.5474], ["Sc", "4a", 0, 0.4465, 0.1642], ["Ir", "4a", 0, 0.1112, 0.7645], ["Ir", "4a", 0, 0.2861, 0.6988], ["Ir", "4a", 0, 0.456, 0.7826]], "relaxed_in": "r²SCAN", "starting_structure": "a calculated one from the Alexandria database"}, "ground_state": {"method": "r²SCAN", "program": "dft", "energy_above_hull_meV_per_atom": 36, "magnetic_order": "none"}, "notes_on_the_results": {"notes": ["The parameters are for atoms at rest. Velocities are for the γ ray of 73 keV. The splitting has the sign of eQVzz, for the ground level's tabulated quadrupole moment Q of +751 mb (Stone, IAEA, INDC(NDS)-0833, 2021). A site's number counts its element's sites in the structure's order.", "By Löwdin's projections in the DFT code, Ir1's d orbitals hold 8.13 electrons, and dxy + dx²−y² − (dxz + dyz)/2 − dz² is +0.05, with z along the axis of Vzz; Ir2's d orbitals hold 8.14 electrons, and dxy + dx²−y² − (dxz + dyz)/2 − dz² is −0.02, with z along the axis of Vzz; Ir3's d orbitals hold 8.19 electrons, and dxy + dx²−y² − (dxz + dyz)/2 − dz² is +0.05, with z along the axis of Vzz. These counts move charge from anions to cations, so they compare only between sites with like neighbours, and to about 0.03 electron. A positive imbalance makes Vzz more positive, but uneven p orbitals, which aren't counted, often outweigh it.", "The isomer shift is against Ir metal, from the density at the nucleus by a straight line that is fitted to the measured shifts of 7 sites. So few sites make the known error itself unsure, and five of them are complex ions, which we calculated in salts of our own choice."]}, "run_times": {"this_property": ["r²SCAN single point with electric field gradients (20 atoms, 450 k-points): 1.9 min on 16 vCPUs (Intel Xeon).", "r²SCAN single point with electric field gradients on a coarser k-mesh as a check (20 atoms, 288 k-points): 2.5 min on 4 vCPUs (Intel Xeon).", "r²SCAN single point (20 atoms, 288 k-points): 78 s on 16 vCPUs (Intel Xeon).", "Together these used 62 vCPU-minutes."]}}